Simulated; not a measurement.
{"formula": "Cs2NaCo(CN)6", "space_group": "P2_1/c", "property": "electric field gradients and quadrupole couplings", "method": {"name": "r²SCAN", "program": "dft", "known_error": "In our tests on 74 crystals, 83 quadrupole couplings of various elements lay typically 10% from the measured ones, and within 25% four times in five, though small ones can be far off."}, "notes": ["The gradients are for atoms at rest. Vzz is the tensor's principal value of largest size. A coupling is the size of eQVzz/h, for the isotope's tabulated quadrupole moment Q (Stone, IAEA, INDC(NDS)-0833, 2021). A site's number counts its element's sites in the structure's order.", "The remaining notes are on the crystal's structure and ground state.", "The gap in r²SCAN is typically 20 to 30% too narrow, by our tests.", "r²SCAN puts the magnetic metals Cr, Fe and Co too low in energy beside many of their compounds, so this crystal's energy above the hull may be too high."], "caution": "Some of these results are doubtful; see the notes after them.", "structure": {"cell": {"a": 7.474, "b": 7.702, "c": 13.078, "beta": 124.71}, "sites": [["Cs", "4e", 0.2366, 0.0492, 0.75], ["Na", "2a", 0, 0, 0], ["Co", "2d", 0.5, 0, 0.5], ["C", "4e", 0.2778, 0.1418, 0.479], ["C", "4e", 0.3338, 0.6976, 0.9757], ["C", "4e", 0.3737, 0.0084, 0.3288], ["N", "4e", 0.1388, 0.2295, 0.465], ["N", "4e", 0.2299, 0.6796, 0.4593], ["N", "4e", 0.2956, 0.0158, 0.2225]], "relaxed_in": "r²SCAN", "starting_structure": "a calculated one from the Materials Project"}, "values": {"sites": {"Cs": {"Vzz_1e21_V_per_m2": -2.55, "asymmetry": 0.94, "isotope": "133Cs", "quadrupole_coupling_size_MHz": 0.211, "highest_NQR_line_MHz": 0.041}, "Na": {"Vzz_1e21_V_per_m2": -0.172, "asymmetry": 0.51, "Vzz_axis": "towards a neighbouring N", "isotope": "23Na", "quadrupole_coupling_size_MHz": 0.432, "highest_NQR_line_MHz": 0.225}, "Co": {"Vzz_1e21_V_per_m2": -0.2, "asymmetry": 0.53, "isotope": "59Co", "quadrupole_coupling_size_MHz": 2.06, "highest_NQR_line_MHz": 0.428}, "C1": {"Vzz_1e21_V_per_m2": -5.48, "asymmetry": 0.0}, "C2": {"Vzz_1e21_V_per_m2": -5.5, "asymmetry": 0.0}, "C3": {"Vzz_1e21_V_per_m2": -5.49, "asymmetry": 0.01}, "N1": {"Vzz_1e21_V_per_m2": -7.52, "asymmetry": 0.04, "isotope": "14N", "quadrupole_coupling_size_MHz": 3.71, "highest_NQR_line_MHz": 2.82}, "N2": {"Vzz_1e21_V_per_m2": -7.4, "asymmetry": 0.05, "isotope": "14N", "quadrupole_coupling_size_MHz": 3.66, "highest_NQR_line_MHz": 2.79}, "N3": {"Vzz_1e21_V_per_m2": -7.47, "asymmetry": 0.01, "isotope": "14N", "quadrupole_coupling_size_MHz": 3.69, "highest_NQR_line_MHz": 2.78}}}, "ground_state": {"method": "r²SCAN", "program": "dft", "energy_above_hull_meV_per_atom": 27, "magnetic_order": "none"}, "notes_on_the_results": {"notes": ["Where the asymmetry is near 1, Vzz's sign and axis say little."]}, "run_times": {"this_property": ["r²SCAN single point with electric field gradients (32 atoms, 72 k-points): 15 s on 16 vCPUs (AMD EPYC)."]}}